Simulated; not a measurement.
{"formula": "YGaGe", "space_group": "Cc", "property": "orbital make-up of the electronic states", "method": {"name": "r²SCAN, with Löwdin's projections of the states", "program": "our DFT code", "known_error": "In our tests on 61 crystals, our DFT code and VASP agreed within 0.05 eV on a centre and 1 point on a share nine times in ten, but another choice of orbitals often changes a share by 10 to 60% of itself, and typically moves a centre by 0.1 eV, or by 0.3 for an early metal's d and 0.7 for a metal's p."}, "notes": ["Our DFT code projects the states on free atoms' orbitals, made orthogonal by Löwdin's method, and our own script averages over energy, so counts and shares are approximate.", "A shell's centre is the mean energy of the middle 80% of its filled states, over all its element's atoms, and its marks are the means around their 10% and 90% points. Its count includes its share of the bonds, so a formally empty shell has one too.", "Energies are from the Fermi level, and states are counted down to −17 eV. A shell may have gaps between its marks, so its centre is a mean and needn't be a level. Weight in a distant band can pull a mark far out, and the centre too.", "Densities of states are of both spins, and are converged to about 5%, except beside narrow peaks and in dips. Those at the Fermi level are averaged over about 0.1 eV, so beside a steep edge they take in its tail.", "The rest of the states lies in shells that aren't named, such as most elements' outer s, or in no orbital, as between the atoms. Most metals' empty p shells aren't projected on, so their neighbours' counts and shares take in part of that weight.", "The d shell of Y is wide enough to take in part of the neighbours' states, so its weight in the filled states and at the Fermi level can be too high."], "values": {"filled_shells": {"Y 4d": {"electrons_per_atom": 2.2, "centre_eV": -2.79, "lower_mark_eV": -8.3, "upper_mark_eV": -0.7}, "Ga 4s": {"electrons_per_atom": 1.0, "centre_eV": -7.99, "lower_mark_eV": -11.4, "upper_mark_eV": -3.6}, "Ga 4p": {"electrons_per_atom": 2.2, "centre_eV": -4.21, "lower_mark_eV": -10.1, "upper_mark_eV": -1.4}, "Ge 4s": {"electrons_per_atom": 1.2, "centre_eV": -9.92, "lower_mark_eV": -11.6, "upper_mark_eV": -5.2}, "Ge 4p": {"electrons_per_atom": 3.0, "centre_eV": -3.93, "lower_mark_eV": -7.7, "upper_mark_eV": -1.7}}, "states_at_the_fermi_level_per_eV_per_atom": 0.11, "mean_states_per_eV_per_atom_in_ranges_from_the_fermi_level": {"−1.5 to 0 eV": 0.26, "−0.3 to 0 eV": 0.093, "0 to 0.3 eV": 0.23, "0 to 1.5 eV": 0.5}, "shares_at_the_fermi_level_percent": {"Y 4d": 47, "Ga 4p": 18, "Ge 4p": 14, "Ga 4s": 8, "Ge 4s": 7, "the rest": 5}, "states_at_the_fermi_level_per_eV_per_atom_of_its_element": {"Y 4d": 0.15, "Ga 4s": 0.026, "Ga 4p": 0.058, "Ge 4s": 0.023, "Ge 4p": 0.047}}, "structure": {"cell": {"a": 5.914, "b": 5.889, "c": 7.711, "beta": 112.08}, "sites": [["Y", "4a", 0, 0.1144, 0], ["Ga", "4a", 0.1154, 0.4131, 0.6662], ["Ge", "4a", 0.3875, 0.1039, 0.8333]], "relaxed_in": "r²SCAN", "starting_structure": "a calculated one from the Alexandria database"}, "ground_state": {"method": "r²SCAN", "program": "our DFT code", "energy_above_hull_meV_per_atom": 19, "magnetic_order": "none"}, "notes_on_the_results": {"notes": ["Within 1.5 eV of the Fermi level the density of states, per eV and atom and averaged over about 0.1 eV, is highest (0.71) at the upper end of that range. Within 1.5 eV of the Fermi level it is lowest (0.058) at −0.05 eV."]}, "run_times": {"this_property": ["Our DFT code, r²SCAN single point with density of states (6 atoms, 405 k-points, 2,304-point k-mesh for the density of states): 58 s on 16 vCPUs (Intel Xeon)."]}}